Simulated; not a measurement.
{"formula": "InTaOI4", "space_group": "C2", "property": "orbital make-up of the electronic states", "method": {"name": "r²SCAN+rVV10, with Löwdin's projections of the states", "program": "our DFT code", "known_error": "In our tests on 61 crystals, our DFT code and VASP agreed within 0.05 eV on a centre and 1 point on a share nine times in ten, but another choice of orbitals often changes a share by 10 to 60% of itself, and typically moves a centre by 0.1 eV, or by 0.3 for an early metal's d and 0.7 for a metal's p."}, "notes": ["Our DFT code projects the states on free atoms' orbitals, made orthogonal by Löwdin's method, and our own script averages over energy, so counts and shares are approximate.", "A shell's centre is the mean energy of the middle 80% of its filled states, over all its element's atoms, and its marks are the means around their 10% and 90% points. Its count includes its share of the bonds, so a formally empty shell has one too.", "What a shell has below the lowest energy that is counted, as in the 2s bands of N, O and F, is left out, so its count can be short.", "Energies are from the valence-band top, and states are counted down to −12 eV, or −17 for In 5s. A shell may have gaps between its marks, so its centre is a mean and needn't be a level. Weight in a distant band can pull a mark far out, and the centre too.", "The shares of the highest filled and the lowest empty state are means over any states that are degenerate with them. Those within 0.3 eV can differ, since a flatter band nearby can outweigh that state.", "The rest of the states lies in shells that aren't named, such as most elements' outer s, or in no orbital, as between the atoms. Most metals' empty p shells aren't projected on, so their neighbours' counts and shares take in part of that weight.", "These states are calculated without spin–orbit coupling, which would split I 5p, In 5p and Ta 5d."], "caution": "The crystal's structure or ground state is in some doubt; see the notes after the results.", "structure": {"cell": {"a": 14.448, "b": 3.902, "c": 8.164, "beta": 106.78}, "sites": [["In", "2a", 0, 0, 0], ["Ta", "2b", 0, 0.5152, 0.5], ["O", "2b", 0, -0.0025, 0.5], ["I", "4c", 0.14, 0.4936, 0.3292], ["I", "4c", 0.143, 0.4938, 0.8118]], "relaxed_in": "r²SCAN+rVV10", "starting_structure": "a calculated one from the Alexandria database"}, "values": {"filled_shells": {"In 5s": {"electrons_per_atom": 1.9, "centre_eV": -3.25, "lower_mark_eV": -5.5, "upper_mark_eV": -0.6}, "In 5p": {"electrons_per_atom": 0.8, "centre_eV": -3.16, "lower_mark_eV": -4.8, "upper_mark_eV": -1.7}, "Ta 5d": {"electrons_per_atom": 2.9, "centre_eV": -4.07, "lower_mark_eV": -6.1, "upper_mark_eV": -1.5}, "O 2p": {"electrons_per_atom": 4.8, "centre_eV": -4.82, "lower_mark_eV": -6.9, "upper_mark_eV": -2.6}, "I 5p": {"electrons_per_atom": 5.1, "centre_eV": -2.63, "lower_mark_eV": -4.6, "upper_mark_eV": -1.2}}, "shares_within_0.3_eV_of_the_valence_band_top_percent": {"I 5p": 58, "In 5s": 33, "Ta 5d": 6, "O 2p": 1, "In 5p": 1, "the rest": 1}, "shares_within_0.3_eV_of_the_conduction_band_bottom_percent": {"Ta 5d": 69, "In 5p": 16, "I 5p": 10, "In 5s": 2, "the rest": 3}, "shares_of_the_highest_filled_state_percent": {"I 5p": 64, "In 5s": 35, "the rest": 1}, "shares_of_the_lowest_empty_state_percent": {"Ta 5d": 73, "In 5p": 20, "I 5p": 4, "the rest": 3}}, "ground_state": {"method": "r²SCAN+rVV10", "program": "our DFT code", "energy_above_hull_meV_per_atom": 44, "magnetic_order": "none"}, "notes_on_the_results": {"notes": ["The remaining notes are on the crystal's structure and ground state.", "In r²SCAN+rVV10, a gap as narrow as this crystal's is often half the real one, or less."]}, "run_times": {"this_property": ["Our DFT code, r²SCAN+rVV10 single point with density of states (7 atoms, 256 k-points, 1,575-point k-mesh for the density of states): 82 s on 16 vCPUs (Intel Xeon)."]}}